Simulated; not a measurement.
{"formula": "Hf2V2GeSi", "space_group": "P4mm", "property": "electric field gradients and quadrupole couplings", "method": {"name": "r²SCAN", "program": "dft", "known_error": "In our tests on 74 crystals, 83 quadrupole couplings of various elements lay typically 10% from the measured ones, and within 25% four times in five, though small ones can be far off."}, "notes": ["The gradients are for atoms at rest. Vzz is the tensor's principal value of largest size. A coupling is the size of eQVzz/h, for the isotope's tabulated quadrupole moment Q (Stone, IAEA, INDC(NDS)-0833, 2021). A site's number counts its element's sites in the structure's order.", "Spin–orbit coupling is left out, which can move the gradients at and beside Hf. In our tests it moved some heavy elements' by next to nothing, and Bi's in Bi₂Se₃ by over half."], "caution": "Some of these results are doubtful; see the notes after them.", "structure": {"cell": {"a": 3.663, "c": 7.206}, "sites": [["Hf", "1a", 0, 0, 0], ["Hf", "1b", 0.5, 0.5, 0.2771], ["V", "2c", 0.5, 0, 0.6464], ["Ge", "1a", 0, 0, 0.3939], ["Si", "1b", 0.5, 0.5, 0.8897]], "relaxed_in": "r²SCAN", "starting_structure": "a calculated one from the Open Quantum Materials Database"}, "values": {"sites": {"Hf1": {"Vzz_1e21_V_per_m2": -7.93, "asymmetry": 0.0, "isotope": "177Hf", "quadrupole_coupling_size_MHz": 646, "highest_NQR_line_MHz": 138}, "Hf2": {"Vzz_1e21_V_per_m2": -10.4, "asymmetry": 0.0, "isotope": "177Hf", "quadrupole_coupling_size_MHz": 848, "highest_NQR_line_MHz": 182}, "V": {"Vzz_1e21_V_per_m2": 0.71, "asymmetry": 0.58, "Vzz_axis": "along c", "isotope": "51V", "quadrupole_coupling_size_MHz": 0.891, "highest_NQR_line_MHz": 0.184}, "Ge": {"Vzz_1e21_V_per_m2": -0.16, "asymmetry": 0.0, "isotope": "73Ge", "quadrupole_coupling_size_MHz": 0.758, "highest_NQR_line_MHz": 0.126}, "Si": {"Vzz_1e21_V_per_m2": -0.58, "asymmetry": 0.0}}}, "ground_state": {"method": "r²SCAN", "program": "dft", "energy_above_hull_meV_per_atom": 0, "magnetic_order": "none"}, "notes_on_the_results": {"notes": ["By Löwdin's projections, V's d orbitals hold 4.01 electrons, and dxy + dx²−y² − (dxz + dyz)/2 − dz² is +0.10, with z along the axis of Vzz. These counts move charge from anions to cations, so they compare only between sites with like neighbours, and to about 0.03 electron. A positive imbalance makes Vzz more positive, but uneven p orbitals, which aren't counted, often outweigh it.", "At Hf1, Hf2, Ge and Si, a coarser mesh of k-points may change the gradient by up to a quarter, or by 0.04 × 10²¹ V/m² where it is small."]}, "run_times": {"this_property": ["r²SCAN single point with electric field gradients (6 atoms, 3,872 k-points): 21 s on 16 vCPUs (AMD EPYC).", "r²SCAN single point with electric field gradients (6 atoms, 1,960 k-points): 38 s on 4 vCPUs (AMD EPYC).", "r²SCAN single point (6 atoms, 968 k-points): 31 s on 4 vCPUs (AMD EPYC).", "Together these used 10 vCPU-minutes."]}}